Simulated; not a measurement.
{"series": "A free film of a compound in the phase tetragonal (P4₂/nmc) with (101) faces, 5 layers of cations thick, at its crystal's own lattice, with 1 × (NH3 taken up) on each face of the cell", "what_changes": "the compound", "about": "These values are gathered from the members' own records, and the series may have further members that aren't given here. A pair of members is compared in the methods that have both. The methods disagree on it if two put it in opposite orders, each by more than any stated margin, and it's otherwise too close to tell if one is within that margin. Signs are counted likewise. A percentage is null where the mean size is within the margin. Agreement between methods doesn't show that they're right.", "quantities": [{"quantity": "the mean surface energy of its two faces, against free NH3 at 0 K, in J/m²", "methods_and_checks": ["Single points, in VASP unless another code is named, on r²SCAN+rVV10 structures that the learned potential PET-MAD searched, at 0 K with static nuclei. One-shot HSE06 is HSE06's energy and levels on r²SCAN+rVV10's orbitals, without self-consistency. r²SCAN+rVV10's adsorption energies of water, with no vibrations, against 10 heats measured on oxides' powders: 39% off on average (our mark is 25%), and 10 are too large in size; the changes between them are 59% off (mark 50%), and 26 of 33 go the right way. This missed our marks. r²SCAN+rVV10's adsorption energies of water and ammonia, with no vibrations, against 6 from thermal desorption off single faces of TiO2 and MgO: 24% off on average (our mark is 25%), and 5 are too large in size; the changes between them are 40% off (mark 50%), and 6 of 6 go the right way. This met our marks. r²SCAN+rVV10's surface energies with water, against 7 measured on powders: 62% off on average (our mark is 25%), and 0 are too large in size; the changes between them are 92% off (mark 50%), and 13 of 17 go the right way. This missed our marks. A search with twice the effort, from another seed, found a lower form, by over 0.02 J/m², in 3 of 34 films with an ending or moved ions that keep their phase. The largest gain was 0.09 J/m², or 8% of their mean surface energy. The records give the forms so found, but a film with no such start may have missed as much."], "members": [{"member": "HfO2", "note": "A film that we count as having left this phase is 0.12 J/m² lower in r²SCAN+rVV10. Any faces with which it leaves its phase are passed over, so its faces needn't be those that it has at other thicknesses. The bare film that its change counts from is only metastable, 0.09 J/m² over one that has left the phase, in r²SCAN+rVV10.", "r²SCAN+rVV10": 1.044, "r²SCAN": 0.847, "PBEsol": 0.761, "LDA": 0.874, "one-shot HSE06": 0.766}, {"member": "ZrO2", "r²SCAN+rVV10": 1.0, "r²SCAN": 0.821, "PBEsol": 0.756, "LDA": 0.873, "one-shot HSE06": 0.77}, {"member": "Hf0.5Zr0.5O2", "note": "A film that we count as having left this phase is 0.06 J/m² lower in r²SCAN+rVV10. The bare film that its change counts from is only metastable, 0.03 J/m² over one that has left the phase, in r²SCAN+rVV10.", "r²SCAN+rVV10": 1.016, "r²SCAN": 0.828, "PBEsol": 0.756, "LDA": 0.871, "one-shot HSE06": 0.762}], "agreement": {"margin": 0.02, "all methods": {"on_each_member's_sign": {"agree": 3, "disagree": 0}, "on_each_pair's_order": {"agree": 0, "disagree": 0, "too_close_to_tell": 3}}, "r²SCAN against r²SCAN+rVV10": {"on_each_member's_sign": {"agree": 3, "disagree": 0}, "on_each_pair's_order": {"agree": 1, "disagree": 0, "too_close_to_tell": 2}, "mean_difference": -0.188, "mean_absolute_difference_as_percent_of_the_mean_size": 18.4, "mean_absolute_difference_in_changes_between_members_as_percent_of_their_mean_size": 40.9}, "PBEsol against r²SCAN+rVV10": {"on_each_member's_sign": {"agree": 3, "disagree": 0}, "on_each_pair's_order": {"agree": 0, "disagree": 0, "too_close_to_tell": 3}, "mean_difference": -0.262, "mean_absolute_difference_as_percent_of_the_mean_size": 25.7, "mean_absolute_difference_in_changes_between_members_as_percent_of_their_mean_size": 88.6}, "LDA against r²SCAN+rVV10": {"on_each_member's_sign": {"agree": 3, "disagree": 0}, "on_each_pair's_order": {"agree": 0, "disagree": 0, "too_close_to_tell": 3}, "mean_difference": -0.147, "mean_absolute_difference_as_percent_of_the_mean_size": 14.4, "mean_absolute_difference_in_changes_between_members_as_percent_of_their_mean_size": 97.7}, "one-shot HSE06 against r²SCAN+rVV10": {"on_each_member's_sign": {"agree": 3, "disagree": 0}, "on_each_pair's_order": {"agree": 0, "disagree": 0, "too_close_to_tell": 3}, "mean_difference": -0.254, "mean_absolute_difference_as_percent_of_the_mean_size": 24.9, "mean_absolute_difference_in_changes_between_members_as_percent_of_their_mean_size": 109.1}}}, {"quantity": "the film's energy over the compound's usual crystal, against free NH3 at 0 K, in meV per cation", "methods_and_checks": ["Single points, in VASP unless another code is named, on r²SCAN+rVV10 structures that the learned potential PET-MAD searched, at 0 K with static nuclei. One-shot HSE06 is HSE06's energy and levels on r²SCAN+rVV10's orbitals, without self-consistency. r²SCAN+rVV10's adsorption energies of water, with no vibrations, against 10 heats measured on oxides' powders: 39% off on average (our mark is 25%), and 10 are too large in size; the changes between them are 59% off (mark 50%), and 26 of 33 go the right way. This missed our marks. r²SCAN+rVV10's adsorption energies of water and ammonia, with no vibrations, against 6 from thermal desorption off single faces of TiO2 and MgO: 24% off on average (our mark is 25%), and 5 are too large in size; the changes between them are 40% off (mark 50%), and 6 of 6 go the right way. This met our marks. r²SCAN+rVV10's surface energies with water, against 7 measured on powders: 62% off on average (our mark is 25%), and 0 are too large in size; the changes between them are 92% off (mark 50%), and 13 of 17 go the right way. This missed our marks. A search with twice the effort, from another seed, found a lower form, by over 0.02 J/m², in 3 of 34 films with an ending or moved ions that keep their phase. The largest gain was 0.09 J/m², or 8% of their mean surface energy. The records give the forms so found, but a film with no such start may have missed as much."], "members": [{"member": "HfO2", "note": "A film that we count as having left this phase is 0.12 J/m² lower in r²SCAN+rVV10. Any faces with which it leaves its phase are passed over, so its faces needn't be those that it has at other thicknesses. The bare film that its change counts from is only metastable, 0.09 J/m² over one that has left the phase, in r²SCAN+rVV10.", "r²SCAN+rVV10": 419.2, "r²SCAN": 384.0, "PBEsol": 347.2, "LDA": 358.3, "one-shot HSE06": 369.2}, {"member": "ZrO2", "r²SCAN+rVV10": 344.6, "r²SCAN": 312.7, "PBEsol": 293.3, "LDA": 302.4, "one-shot HSE06": 315.1}, {"member": "Hf0.5Zr0.5O2", "note": "A film that we count as having left this phase is 0.06 J/m² lower in r²SCAN+rVV10. The bare film that its change counts from is only metastable, 0.03 J/m² over one that has left the phase, in r²SCAN+rVV10.", "r²SCAN+rVV10": 380.8, "r²SCAN": 347.2, "PBEsol": 319.3, "LDA": 329.7, "one-shot HSE06": 340.4}], "agreement": {"margin": 3.0, "all methods": {"on_each_member's_sign": {"agree": 3, "disagree": 0}, "on_each_pair's_order": {"agree": 3, "disagree": 0}}, "r²SCAN against r²SCAN+rVV10": {"on_each_member's_sign": {"agree": 3, "disagree": 0}, "on_each_pair's_order": {"agree": 3, "disagree": 0}, "mean_difference": -33.6, "mean_absolute_difference_as_percent_of_the_mean_size": 8.8, "mean_absolute_difference_in_changes_between_members_as_percent_of_their_mean_size": 4.4}, "PBEsol against r²SCAN+rVV10": {"on_each_member's_sign": {"agree": 3, "disagree": 0}, "on_each_pair's_order": {"agree": 3, "disagree": 0}, "mean_difference": -61.6, "mean_absolute_difference_as_percent_of_the_mean_size": 16.1, "mean_absolute_difference_in_changes_between_members_as_percent_of_their_mean_size": 27.7}, "LDA against r²SCAN+rVV10": {"on_each_member's_sign": {"agree": 3, "disagree": 0}, "on_each_pair's_order": {"agree": 3, "disagree": 0}, "mean_difference": -51.4, "mean_absolute_difference_as_percent_of_the_mean_size": 13.5, "mean_absolute_difference_in_changes_between_members_as_percent_of_their_mean_size": 25.1}, "one-shot HSE06 against r²SCAN+rVV10": {"on_each_member's_sign": {"agree": 3, "disagree": 0}, "on_each_pair's_order": {"agree": 3, "disagree": 0}, "mean_difference": -40.0, "mean_absolute_difference_as_percent_of_the_mean_size": 10.5, "mean_absolute_difference_in_changes_between_members_as_percent_of_their_mean_size": 27.5}}}, {"quantity": "the film's gap, in eV", "methods_and_checks": ["Single points, in VASP unless another code is named, on r²SCAN+rVV10 structures that the learned potential PET-MAD searched, at 0 K with static nuclei. One-shot HSE06 is HSE06's energy and levels on r²SCAN+rVV10's orbitals, without self-consistency. The crystals' ionisation energies in HSE06, one-shot or self-consistent, against 9 from photoemission on oxides and GaN: 7% off on average (our mark is 10%), and 3 are too large in size; the changes between them are 71% off (mark 50%), and 24 of 27 go the right way. This missed our marks. A search with twice the effort, from another seed, found a lower form, by over 0.02 J/m², in 3 of 34 films with an ending or moved ions that keep their phase. The largest gain was 0.09 J/m², or 8% of their mean surface energy. The records give the forms so found, but a film with no such start may have missed as much. With hydrogen on the faces, the levels depend on which of several nearly tied arrangements is lowest. In 33 of our first 94 watered films with several forms, those within 0.1 eV of each other differed by over 0.5 eV in the vacuum's step, and by up to 1.9 eV, or 30% of an ionisation energy. One-shot gaps are wider than self-consistent ones by 10% in TiO2, 32% in CeO2, and within 5% of them in our other compounds that had both."], "members": [{"member": "HfO2", "note": "A film that we count as having left this phase is 0.12 J/m² lower in r²SCAN+rVV10. Any faces with which it leaves its phase are passed over, so its faces needn't be those that it has at other thicknesses. The bare film that its change counts from is only metastable, 0.09 J/m² over one that has left the phase, in r²SCAN+rVV10.", "r²SCAN+rVV10": 4.76, "one-shot HSE06": 5.96}, {"member": "ZrO2", "r²SCAN+rVV10": 4.32, "one-shot HSE06": 5.54}, {"member": "Hf0.5Zr0.5O2", "note": "A film that we count as having left this phase is 0.06 J/m² lower in r²SCAN+rVV10. The bare film that its change counts from is only metastable, 0.03 J/m² over one that has left the phase, in r²SCAN+rVV10.", "r²SCAN+rVV10": 4.4, "one-shot HSE06": 5.62}], "agreement": {"margin": 0.05, "one-shot HSE06 against r²SCAN+rVV10": {"on_each_member's_sign": {"agree": 3, "disagree": 0}, "on_each_pair's_order": {"agree": 3, "disagree": 0}, "mean_difference": 1.21, "mean_absolute_difference_as_percent_of_the_mean_size": 27.0, "mean_absolute_difference_in_changes_between_members_as_percent_of_their_mean_size": 4.5}}}, {"quantity": "the crystal's ionisation energy through the film's faces, as their mean, in eV", "methods_and_checks": ["Single points, in VASP unless another code is named, on r²SCAN+rVV10 structures that the learned potential PET-MAD searched, at 0 K with static nuclei. One-shot HSE06 is HSE06's energy and levels on r²SCAN+rVV10's orbitals, without self-consistency. The crystals' ionisation energies in HSE06, one-shot or self-consistent, against 9 from photoemission on oxides and GaN: 7% off on average (our mark is 10%), and 3 are too large in size; the changes between them are 71% off (mark 50%), and 24 of 27 go the right way. This missed our marks. A search with twice the effort, from another seed, found a lower form, by over 0.02 J/m², in 3 of 34 films with an ending or moved ions that keep their phase. The largest gain was 0.09 J/m², or 8% of their mean surface energy. The records give the forms so found, but a film with no such start may have missed as much. With hydrogen on the faces, the levels depend on which of several nearly tied arrangements is lowest. In 33 of our first 94 watered films with several forms, those within 0.1 eV of each other differed by over 0.5 eV in the vacuum's step, and by up to 1.9 eV, or 30% of an ionisation energy. One-shot gaps are wider than self-consistent ones by 10% in TiO2, 32% in CeO2, and within 5% of them in our other compounds that had both."], "members": [{"member": "HfO2", "note": "A film that we count as having left this phase is 0.12 J/m² lower in r²SCAN+rVV10. Any faces with which it leaves its phase are passed over, so its faces needn't be those that it has at other thicknesses. The bare film that its change counts from is only metastable, 0.09 J/m² over one that has left the phase, in r²SCAN+rVV10.", "r²SCAN+rVV10": 6.29, "one-shot HSE06": 7.0}, {"member": "ZrO2", "r²SCAN+rVV10": 6.14, "one-shot HSE06": 6.86}, {"member": "Hf0.5Zr0.5O2", "note": "A film that we count as having left this phase is 0.06 J/m² lower in r²SCAN+rVV10. The bare film that its change counts from is only metastable, 0.03 J/m² over one that has left the phase, in r²SCAN+rVV10.", "r²SCAN+rVV10": 6.2, "one-shot HSE06": 6.9}], "agreement": {"margin": 0.05, "one-shot HSE06 against r²SCAN+rVV10": {"on_each_member's_sign": {"agree": 3, "disagree": 0}, "on_each_pair's_order": {"agree": 2, "disagree": 0, "too_close_to_tell": 1}, "mean_difference": 0.71, "mean_absolute_difference_as_percent_of_the_mean_size": 11.4, "mean_absolute_difference_in_changes_between_members_as_percent_of_their_mean_size": 13.3}}}, {"quantity": "the energy of the change from the bare film, against free NH3 at 0 K, in eV for each (NH3 taken up)", "methods_and_checks": ["Single points, in VASP unless another code is named, on r²SCAN+rVV10 structures that the learned potential PET-MAD searched, at 0 K with static nuclei. One-shot HSE06 is HSE06's energy and levels on r²SCAN+rVV10's orbitals, without self-consistency. r²SCAN+rVV10's adsorption energies of water, with no vibrations, against 10 heats measured on oxides' powders: 39% off on average (our mark is 25%), and 10 are too large in size; the changes between them are 59% off (mark 50%), and 26 of 33 go the right way. This missed our marks. r²SCAN+rVV10's adsorption energies of water and ammonia, with no vibrations, against 6 from thermal desorption off single faces of TiO2 and MgO: 24% off on average (our mark is 25%), and 5 are too large in size; the changes between them are 40% off (mark 50%), and 6 of 6 go the right way. This met our marks. r²SCAN+rVV10's surface energies with water, against 7 measured on powders: 62% off on average (our mark is 25%), and 0 are too large in size; the changes between them are 92% off (mark 50%), and 13 of 17 go the right way. This missed our marks. A search with twice the effort, from another seed, found a lower form, by over 0.02 J/m², in 3 of 34 films with an ending or moved ions that keep their phase. The largest gain was 0.09 J/m², or 8% of their mean surface energy. The records give the forms so found, but a film with no such start may have missed as much."], "members": [{"member": "HfO2", "note": "A film that we count as having left this phase is 0.12 J/m² lower in r²SCAN+rVV10. Any faces with which it leaves its phase are passed over, so its faces needn't be those that it has at other thicknesses. The bare film that its change counts from is only metastable, 0.09 J/m² over one that has left the phase, in r²SCAN+rVV10.", "r²SCAN+rVV10": -1.43, "r²SCAN": -1.307, "PBEsol": -1.34, "LDA": -1.685, "one-shot HSE06": -1.218}, {"member": "ZrO2", "r²SCAN+rVV10": -1.309, "r²SCAN": -1.187, "PBEsol": -1.234, "LDA": -1.527, "one-shot HSE06": -1.106}, {"member": "Hf0.5Zr0.5O2", "note": "A film that we count as having left this phase is 0.06 J/m² lower in r²SCAN+rVV10. The bare film that its change counts from is only metastable, 0.03 J/m² over one that has left the phase, in r²SCAN+rVV10.", "r²SCAN+rVV10": -1.382, "r²SCAN": -1.26, "PBEsol": -1.298, "LDA": -1.613, "one-shot HSE06": -1.175}], "agreement": {"margin": 0.03, "all methods": {"on_each_member's_sign": {"agree": 3, "disagree": 0}, "on_each_pair's_order": {"agree": 3, "disagree": 0}}, "r²SCAN against r²SCAN+rVV10": {"on_each_member's_sign": {"agree": 3, "disagree": 0}, "on_each_pair's_order": {"agree": 3, "disagree": 0}, "mean_difference": 0.122, "mean_absolute_difference_as_percent_of_the_mean_size": 8.9, "mean_absolute_difference_in_changes_between_members_as_percent_of_their_mean_size": 0.8}, "PBEsol against r²SCAN+rVV10": {"on_each_member's_sign": {"agree": 3, "disagree": 0}, "on_each_pair's_order": {"agree": 3, "disagree": 0}, "mean_difference": 0.083, "mean_absolute_difference_as_percent_of_the_mean_size": 6.0, "mean_absolute_difference_in_changes_between_members_as_percent_of_their_mean_size": 12.4}, "LDA against r²SCAN+rVV10": {"on_each_member's_sign": {"agree": 3, "disagree": 0}, "on_each_pair's_order": {"agree": 3, "disagree": 0}, "mean_difference": -0.235, "mean_absolute_difference_as_percent_of_the_mean_size": 17.1, "mean_absolute_difference_in_changes_between_members_as_percent_of_their_mean_size": 30.6}, "one-shot HSE06 against r²SCAN+rVV10": {"on_each_member's_sign": {"agree": 3, "disagree": 0}, "on_each_pair's_order": {"agree": 3, "disagree": 0}, "mean_difference": 0.207, "mean_absolute_difference_as_percent_of_the_mean_size": 15.1, "mean_absolute_difference_in_changes_between_members_as_percent_of_their_mean_size": 7.4}}}, {"quantity": "the mean surface stress, in N/m", "methods_and_checks": ["Single points, in VASP unless another code is named, on r²SCAN+rVV10 structures that the learned potential PET-MAD searched, at 0 K with static nuclei. One-shot HSE06 is HSE06's energy and levels on r²SCAN+rVV10's orbitals, without self-consistency. It hasn't been checked against measurements. A search with twice the effort, from another seed, found a lower form, by over 0.02 J/m², in 3 of 34 films with an ending or moved ions that keep their phase. The largest gain was 0.09 J/m², or 8% of their mean surface energy. The records give the forms so found, but a film with no such start may have missed as much."], "members": [{"member": "HfO2", "note": "A film that we count as having left this phase is 0.12 J/m² lower in r²SCAN+rVV10. Any faces with which it leaves its phase are passed over, so its faces needn't be those that it has at other thicknesses. The bare film that its change counts from is only metastable, 0.09 J/m² over one that has left the phase, in r²SCAN+rVV10.", "r²SCAN+rVV10": 2.57}, {"member": "ZrO2", "r²SCAN+rVV10": 3.19}, {"member": "Hf0.5Zr0.5O2", "note": "A film that we count as having left this phase is 0.06 J/m² lower in r²SCAN+rVV10. The bare film that its change counts from is only metastable, 0.03 J/m² over one that has left the phase, in r²SCAN+rVV10.", "r²SCAN+rVV10": 2.93}]}]}